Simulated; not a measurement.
{"formula": "LaAgGe2S6", "space_group": "C2/c", "property": "relaxed structure and formation energy", "method": {"name": "r²SCAN", "program": "dft", "known_error": "On compounds other than oxides and halides in our tests, it missed measured formation enthalpies by 0.06 eV per atom and volumes by 1.6% on average. Its competing phases and elements may have used any of our builds. Put on one zero, their energies agreed within 0.13 meV per atom in nine of ten, but about one magnetic run in fifty ended in another state."}, "notes": ["The hull is built from a list of measured and predicted phases of these elements, in the same method. Most of those were relaxed by a learned potential and then loosely by DFT, which in a few left the potential's cell as it was.", "In our tests the cohesive energies of 22 transition metals missed by 0.4 eV per atom on average, and a compound carries its elements' errors in proportion.", "A label such as S1 counts that element's sites, in the structure's order.", "Our list of phases has no other structure of this formula, so none was compared.", "r²SCAN puts Cu's and Ag's filled d levels too high, so such a compound's gap is typically 0.6 to 1.1 eV too narrow, and can close."], "caution": "Some of these results are doubtful; see the notes after them.", "structure": {"cell": {"a": 13.208, "b": 11.428, "c": 6.865, "beta": 111.1}, "sites": [["Ag", "4e", 0, 0.2691, 0.25], ["La", "4e", 0, 0.852, 0.25], ["Ge", "8f", 0.2026, 0.4318, 0.728], ["S", "8f", 0.1192, 0.0606, 0.1607], ["S", "8f", 0.1311, 0.428, 0.9838], ["S", "8f", 0.1453, 0.2601, 0.588]], "relaxed_in": "r²SCAN", "before_relaxation": {"source": "a calculated one from the Alexandria database", "space_group": "C2/c", "cell": {"a": 13.236, "b": 11.686, "c": 6.914, "beta": 111.26}, "sites": [["Ag", "4e", 0, 0.2489, 0.25], ["La", "4e", 0, 0.856, 0.25], ["Ge", "8f", 0.2011, 0.4307, 0.7246], ["S", "8f", 0.1182, 0.0604, 0.1595], ["S", "8f", 0.1299, 0.4314, 0.9807], ["S", "8f", 0.1448, 0.2584, 0.5946]]}}, "values": {"formation_energy_eV_per_atom": -0.842, "energy_above_hull_meV_per_atom": 86, "cohesive_energy_eV_per_atom": 4.07, "band_gap_eV": 1.84, "gap_is_direct": false, "least_direct_gap_eV": 1.97, "density_g_per_cm3": 4.02, "volume_Å3_per_atom": 24.17, "magnetic_order": "none", "dimensions_of_bonding": 3, "is_polar": false, "nearest_neighbours_Å": {"Ge–S": 2.2, "Ag–S": 2.42, "La–S": 2.85}, "neighbours": {"Ag": "4 S (2 at 2.42 and 2 at 3.04 Å, the nearest two 175° apart) [AgS₄, with angles of 77, 83, 94 and 175°; 2 more S at 3.45 Å]", "La": "8 S (6 at 2.85 to 3.04 and 2 at 3.72 Å) and 2 Ag at 3.70 Å", "Ge": "4 S (2 at 2.20, 1 at 2.26 and 1 at 2.27 Å) [GeS₄ tetrahedron, angles 98 to 115°]", "S1": "1 Ge at 2.20 Å, 2 La at 2.87 and 3.04 Å and 1 Ag at 3.04 Å", "S2": "2 Ge at 2.26 and 2.27 Å (112° apart) and 1 La at 3.72 Å", "S3": "1 Ge at 2.20 Å, 1 Ag at 2.42 Å (Ge–S–Ag 114°) and 1 La at 2.85 Å"}, "shortest_distances_of_other_pairs_Å": {"Ge–Ge": 3.77, "Ag–Ge": 3.88}, "lowest_mixture_of_other_formulas": [{"formula": "GeS2", "space_group": "P2_1/c", "share_of_atoms": 0.4, "formation_energy_eV_per_atom": -0.402, "structure_is_from": "the Materials Project"}, {"formula": "La3AgGeS7", "space_group": "P6_3", "share_of_atoms": 0.4, "formation_energy_eV_per_atom": -1.767, "structure_is_from": "the Materials Project"}, {"formula": "Ag2GeS3", "space_group": "Cc", "share_of_atoms": 0.2, "formation_energy_eV_per_atom": -0.301, "structure_is_from": "our own calculations"}], "energy_above_that_mixture_meV_per_atom": 86}, "notes_on_the_results": {"notes": ["DFT reaches this structure both by itself and after a learned potential has taken the relaxation's first steps. No distortion of lower symmetry was looked for, except any that an order of spins or orbitals brings, so the crystal may be unstable against one.", "In a separate calculation of its elastic constants at 0 K, a strain lowered the structure's energy, so it came out mechanically unstable. These values are for it undistorted.", "Through its 4 S, Ag shares edges with 3 La, and corners with 4 Ge. Through its 8 S, La shares edges with 3 Ag, 2 La and 2 Ge, and corners with 6 Ge. Through its 4 S, Ge shares an edge with 1 La, and corners with 2 Ag, 3 La and 2 Ge (Ge–S–Ge 112°).", "The formation energy is relative to fcc Ag, double hcp La, diamond Ge and orthorhombic S₈.", "No moments survive from a start with parallel spins.", "The band gap is indirect, from the zone-boundary point k = (1, 0, 0) to Γ. The least direct gap lies at a point near k = (0.52, 0, −0.18). Here k is in the reciprocal axes of the conventional cell."]}, "run_times": {"relaxation_and_ground_state": ["The learned potential PET-MAD, first guess at the structure, which DFT may not use (20 atoms): 15 s on 4 vCPUs (AMD EPYC).", "r²SCAN single point, 2 runs (20 atoms, 24 k-points, spin-polarised): 22 to 23 s each on 4 vCPUs (AMD EPYC).", "r²SCAN single point (20 atoms, 90 k-points): 12 s on 16 vCPUs (AMD EPYC).", "r²SCAN relaxation, 2 runs (20 atoms): 12 s (12 k-points, 7 steps) and 15 s (24 k-points, 8 steps) on 16 vCPUs (AMD EPYC).", "r²SCAN single point with band energies, 3 runs (20 atoms, 24 k-points): from 8 s (bands at 15 k-points) to 11 s (bands at 68 k-points) on 16 vCPUs (AMD EPYC), summing to 28 s.", "Together these used 22 vCPU-minutes."]}}